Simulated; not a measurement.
{"series": "The ions of HfCp₂₋ₙ(NMe2)ₙ, in the gas", "what_changes": "the number of Cp ligands that NMe2 replaces, n", "about": "These values are gathered from the members' own records, and the series may have further members that aren't given here. A pair of members is compared in the methods that have both. The methods disagree on it if two put it in opposite orders, each by more than any stated margin, and it's otherwise too close to tell if one is within that margin. Signs are counted likewise. A percentage is null where the mean size is within the margin. Agreement between methods doesn't show that they're right.", "quantities": [{"quantity": "the vertical ionisation energy, in eV", "methods_and_checks": ["Single points in PySCF, in a triple-zeta basis with diffuse functions (quadruple zeta for CCSD(T)), on ωB97X-D3(BJ) structures, with a shared spin–orbit shift and, unless the value is vertical, zero-point energy. A member may never have been made. The check that follows covers only the members that are marked as within it. On 24 measured vertical ionisation energies of transition metals' compounds (d⁰ and d¹⁰ halides and oxides, metallocenes and two carbonyls), ωB97M-V is off by a mean of 0.22 eV (2.3%), which passes the limit of 5% that was set beforehand, as do its trends."], "members": [{"member": "HfCp2", "note": "The singlet of HfCp2 lies too close to its triplet to be sure of its spin.", "ωB97M-V": 5.37, "PBE0-D3(BJ)": 5.5, "r²SCAN-D4": 5.61, "B2GP-PLYP-D3(BJ)": 5.45}, {"member": "HfCp(NMe2)", "note": "In ωB97M-V, HfCp(NMe2) is a mixture of spins (⟨S²⟩ is 0.33, against 0.00 for a pure singlet), and no energy is corrected for that.", "ωB97M-V": 6.13, "PBE0-D3(BJ)": 6.03, "r²SCAN-D4": 6.13, "B2GP-PLYP-D3(BJ)": 5.96, "CCSD(T)": 6.08}, {"member": "Hf(NMe2)2", "ωB97M-V": 6.07, "PBE0-D3(BJ)": 5.8, "r²SCAN-D4": 5.65, "B2GP-PLYP-D3(BJ)": 5.89, "CCSD(T)": 6.1}], "agreement": {"margin": 0.05, "all methods": {"on_each_member's_sign": {"agree": 3, "disagree": 0}, "on_each_pair's_order": {"agree": 1, "disagree": 0, "too_close_to_tell": 2}}, "PBE0-D3(BJ) against ωB97M-V": {"on_each_member's_sign": {"agree": 3, "disagree": 0}, "on_each_pair's_order": {"agree": 3, "disagree": 0}, "mean_difference": -0.08, "mean_absolute_difference_as_percent_of_the_mean_size": 2.8, "mean_absolute_difference_in_changes_between_members_as_percent_of_their_mean_size": 52.6}, "r²SCAN-D4 against ωB97M-V": {"on_each_member's_sign": {"agree": 3, "disagree": 0}, "on_each_pair's_order": {"agree": 2, "disagree": 0, "too_close_to_tell": 1}, "mean_difference": -0.06, "mean_absolute_difference_as_percent_of_the_mean_size": 3.8, "mean_absolute_difference_in_changes_between_members_as_percent_of_their_mean_size": 86.8}, "B2GP-PLYP-D3(BJ) against ωB97M-V": {"on_each_member's_sign": {"agree": 3, "disagree": 0}, "on_each_pair's_order": {"agree": 3, "disagree": 0}, "mean_difference": -0.09, "mean_absolute_difference_as_percent_of_the_mean_size": 2.4, "mean_absolute_difference_in_changes_between_members_as_percent_of_their_mean_size": 34.2}, "CCSD(T) against ωB97M-V": {"on_each_member's_sign": {"agree": 2, "disagree": 0}, "on_each_pair's_order": {"agree": 0, "disagree": 0, "too_close_to_tell": 1}, "mean_difference": -0.01, "mean_absolute_difference_as_percent_of_the_mean_size": 0.7, "mean_absolute_difference_in_changes_between_members_as_percent_of_their_mean_size": 133.3}}}, {"quantity": "the adiabatic ionisation energy, in eV", "methods_and_checks": ["Single points in PySCF, in a triple-zeta basis with diffuse functions (quadruple zeta for CCSD(T)), on ωB97X-D3(BJ) structures, with a shared spin–orbit shift and, unless the value is vertical, zero-point energy. A member may never have been made. Each ion has the lowest form that any start reached. Other isomers weren't searched for, and may lie lower. The check that follows covers only the members that are marked as within it. On 23 measured adiabatic ionisation energies of transition metals' compounds (small oxides, carbonyls, Cp compounds and three monofluorides), ωB97M-V is off by a mean of 0.22 eV (2.9%), which passes the limit of 5% that was set beforehand, as do its trends."], "members": [{"member": "HfCp2", "note": "The singlet of HfCp2 lies too close to its triplet to be sure of its spin.", "ωB97M-V": 5.23, "PBE0-D3(BJ)": 5.31, "r²SCAN-D4": 5.39, "B2GP-PLYP-D3(BJ)": 5.29}, {"member": "HfCp(NMe2)", "note": "HfCp(NMe2)⁺ has 1 new Hf–C contact at a bonding distance (2.59 Å) and 1 new Hf–H contact at a bonding distance (2.31 Å). So this value isn't comparable with an intact ion's. In ωB97M-V, HfCp(NMe2) is a mixture of spins (⟨S²⟩ is 0.33, against 0.00 for a pure singlet), and no energy is corrected for that.", "ωB97M-V": 5.54, "PBE0-D3(BJ)": 5.34, "r²SCAN-D4": 5.33, "B2GP-PLYP-D3(BJ)": 5.36, "CCSD(T)": 5.51}, {"member": "Hf(NMe2)2", "ωB97M-V": 5.87, "PBE0-D3(BJ)": 5.61, "r²SCAN-D4": 5.44, "B2GP-PLYP-D3(BJ)": 5.72, "CCSD(T)": 5.95}], "agreement": {"margin": 0.05, "all methods": {"on_each_member's_sign": {"agree": 3, "disagree": 0}, "on_each_pair's_order": {"agree": 1, "disagree": 1, "too_close_to_tell": 1}}, "PBE0-D3(BJ) against ωB97M-V": {"on_each_member's_sign": {"agree": 3, "disagree": 0}, "on_each_pair's_order": {"agree": 2, "disagree": 0, "too_close_to_tell": 1}, "mean_difference": -0.127, "mean_absolute_difference_as_percent_of_the_mean_size": 3.2, "mean_absolute_difference_in_changes_between_members_as_percent_of_their_mean_size": 53.1}, "r²SCAN-D4 against ωB97M-V": {"on_each_member's_sign": {"agree": 3, "disagree": 0}, "on_each_pair's_order": {"agree": 1, "disagree": 1, "too_close_to_tell": 1}, "mean_difference": -0.16, "mean_absolute_difference_as_percent_of_the_mean_size": 4.8, "mean_absolute_difference_in_changes_between_members_as_percent_of_their_mean_size": 92.2}, "B2GP-PLYP-D3(BJ) against ωB97M-V": {"on_each_member's_sign": {"agree": 3, "disagree": 0}, "on_each_pair's_order": {"agree": 3, "disagree": 0}, "mean_difference": -0.09, "mean_absolute_difference_as_percent_of_the_mean_size": 2.3, "mean_absolute_difference_in_changes_between_members_as_percent_of_their_mean_size": 37.5}, "CCSD(T) against ωB97M-V": {"on_each_member's_sign": {"agree": 2, "disagree": 0}, "on_each_pair's_order": {"agree": 1, "disagree": 0}, "mean_difference": 0.025, "mean_absolute_difference_as_percent_of_the_mean_size": 1.0, "mean_absolute_difference_in_changes_between_members_as_percent_of_their_mean_size": 33.3}}}, {"quantity": "the adiabatic electron affinity, in eV", "methods_and_checks": ["Single points in PySCF, in a triple-zeta basis with diffuse functions (quadruple zeta for CCSD(T)), on ωB97X-D3(BJ) structures, with a shared spin–orbit shift and, unless the value is vertical, zero-point energy. A member may never have been made. Each ion has the lowest form that any start reached. Other isomers weren't searched for, and may lie lower. The check that follows covers only the members that are marked as within it. On 36 measured adiabatic electron affinities of transition metals' compounds (mostly oxides and carbonyls, with only two halides), ωB97M-V is off by a mean of 0.20 eV (9.8%), which passes the limit of 12% that was set beforehand, as do its trends."], "members": [{"member": "HfCp2", "note": "HfCp2⁻ holds its electron so weakly that more diffuse functions might bind it markedly more. The singlet of HfCp2 lies too close to its triplet to be sure of its spin.", "ωB97M-V": 0.09, "PBE0-D3(BJ)": 0.3, "r²SCAN-D4": 0.37, "B2GP-PLYP-D3(BJ)": 0.19}, {"member": "HfCp(NMe2)", "note": "In ωB97M-V, HfCp(NMe2) is a mixture of spins (⟨S²⟩ is 0.33, against 0.00 for a pure singlet), and no energy is corrected for that. In the reference determinant of B2GP-PLYP-D3(BJ), HfCp(NMe2)⁻ is a mixture of spins (⟨S²⟩ is 0.97, against 0.75 for a pure doublet), which makes B2GP-PLYP-D3(BJ) less sure.", "ωB97M-V": 0.27, "PBE0-D3(BJ)": 0.33, "r²SCAN-D4": 0.39, "B2GP-PLYP-D3(BJ)": 0.33}, {"member": "Hf(NMe2)2", "note": "In ωB97M-V the anion lies above the neutral and a free electron, so it's at best metastable. Hf(NMe2)2⁻ holds its electron so weakly that more diffuse functions might bind it markedly more.", "ωB97M-V": -0.09, "PBE0-D3(BJ)": 0.09, "r²SCAN-D4": 0.25, "B2GP-PLYP-D3(BJ)": -0.06, "CCSD(T)": -0.06}], "agreement": {"margin": 0.05, "all methods": {"on_each_member's_sign": {"agree": 2, "disagree": 1}, "on_each_pair's_order": {"agree": 2, "disagree": 0, "too_close_to_tell": 1}}, "PBE0-D3(BJ) against ωB97M-V": {"on_each_member's_sign": {"agree": 2, "disagree": 1}, "on_each_pair's_order": {"agree": 2, "disagree": 0, "too_close_to_tell": 1}, "mean_difference": 0.15, "mean_absolute_difference_as_percent_of_the_mean_size": 100.0, "mean_absolute_difference_in_changes_between_members_as_percent_of_their_mean_size": 41.7}, "r²SCAN-D4 against ωB97M-V": {"on_each_member's_sign": {"agree": 2, "disagree": 1}, "on_each_pair's_order": {"agree": 2, "disagree": 0, "too_close_to_tell": 1}, "mean_difference": 0.247, "mean_absolute_difference_as_percent_of_the_mean_size": 164.4, "mean_absolute_difference_in_changes_between_members_as_percent_of_their_mean_size": 61.1}, "B2GP-PLYP-D3(BJ) against ωB97M-V": {"on_each_member's_sign": {"agree": 3, "disagree": 0}, "on_each_pair's_order": {"agree": 3, "disagree": 0}, "mean_difference": 0.0633, "mean_absolute_difference_as_percent_of_the_mean_size": 42.2, "mean_absolute_difference_in_changes_between_members_as_percent_of_their_mean_size": 19.4}}}, {"quantity": "the peak of the total cross section for ionisation by electrons, in Å²", "methods_and_checks": ["The binary-encounter-Bethe (BEB) model, on PySCF's Hartree–Fock orbitals with its threshold moved to DFT's ionisation energy, or on G₀W₀'s levels from ωB97X-D3(BJ). Both have core potentials beyond Ne. On 1 measured peak cross section of a transition metal's compound, BEB on Hartree–Fock's levels is off by 0.30 Å² (2.0%), but that is too few to judge."], "members": [{"member": "HfCp2", "note": "The singlet of HfCp2 lies too close to its triplet to be sure of its spin.", "BEB on Hartree–Fock's levels": 27.5, "BEB on G₀W₀'s levels": 31.4}, {"member": "HfCp(NMe2)", "note": "In ωB97M-V, HfCp(NMe2) is a mixture of spins (⟨S²⟩ is 0.33, against 0.00 for a pure singlet), and no energy is corrected for that.", "BEB on Hartree–Fock's levels": 24.5, "BEB on G₀W₀'s levels": 27.6}, {"member": "Hf(NMe2)2", "BEB on Hartree–Fock's levels": 21.1, "BEB on G₀W₀'s levels": 24.0}], "agreement": {"BEB on G₀W₀'s levels against BEB on Hartree–Fock's levels": {"on_each_member's_sign": {"agree": 3, "disagree": 0}, "on_each_pair's_order": {"agree": 3, "disagree": 0}, "mean_difference": 3.3, "mean_absolute_difference_as_percent_of_the_mean_size": 13.5, "mean_absolute_difference_in_changes_between_members_as_percent_of_their_mean_size": 15.6}}}, {"quantity": "the mean static electronic polarisability, in Å³", "methods_and_checks": ["ωB97M-V without its VV10 term, in PySCF, with all electrons in x2c-TZVPPall and diffuse functions. The polarisability is the electronic part alone, from the dipole in small static fields. The check that follows covers only the members that are marked as within it. On 16 measured polarisabilities (of hydrides, halides, three metallocenes and OsO4), ωB97M-V is off by a mean of 0.31 Å³ (3.6%), which passes the limit of 6% that was set beforehand, as do its trends."], "members": [{"member": "HfCp2", "note": "The singlet of HfCp2 lies too close to its triplet to be sure of its spin.", "ωB97M-V": 23.3}, {"member": "HfCp(NMe2)", "note": "In ωB97M-V, HfCp(NMe2) is a mixture of spins (⟨S²⟩ is 0.33, against 0.00 for a pure singlet), and no energy is corrected for that.", "ωB97M-V": 22.1}, {"member": "Hf(NMe2)2", "ωB97M-V": 22.2}]}]}